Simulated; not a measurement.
{"formula": "SrAsO3", "space_group": "P1", "property": "Raman spectrum", "method": {"name": "harmonic modes at Γ, from force constants, Born charges and Raman tensors by perturbation theory in r²SCAN, with Placzek's formula for a powder's areas at 532 nm and 300 K, off resonance", "program": "The DFT code, with our own scripts for the modes, their symmetries and their areas", "known_error": "In our tests on 40 insulators, half of 110 measured Raman lines were met within 1.4%, and nine in ten within 7%; the line of largest area was the one that is measured strongest in 8 of 10 crystals (whose spectra we took from memory), and no efficiency was set against a measured one."}, "notes": ["Strongest means of largest area. Widths aren't calculated, and a narrow line may stand taller.", "Only a few kinds of bond are examined in naming a mode's motion, so it may also stretch others.", "Stability away from Γ wasn't calculated.", "The remaining notes are on the crystal's structure and ground state.", "The gap in r²SCAN is typically 20 to 30% too narrow, by our tests."], "caution": "Some of these results are doubtful; see the notes after them.", "structure": {"cell": {"a": 4.743, "b": 5.634, "c": 6.887, "alpha": 106.59, "beta": 106.83, "gamma": 90.72}, "sites": [["Sr", "1a", 0, 0, 0], ["Sr", "1a", -0.1664, 0.3217, 0.5429], ["As", "1a", 0.3063, 0.8351, 0.5281], ["As", "1a", 0.469, 0.4865, 0.0975], ["O", "1a", 0.0909, 0.9819, 0.369], ["O", "1a", 0.142, 0.7362, 0.6798], ["O", "1a", 0.107, 0.4039, 0.9397], ["O", "1a", 0.3961, 0.5596, 0.3771], ["O", "1a", 0.6155, 0.0241, 0.6734], ["O", "1a", 0.5835, 0.2078, 0.1355]], "relaxed_in": "r²SCAN", "starting_structure": "a calculated one from the Open Quantum Materials Database"}, "values": {"lines_allowed_by_symmetry": 27, "strongest_line_cm-1": 865, "strongest_line_percent_of_area": 13, "strongest_line_efficiency_1e-9_per_cm_per_sr": 43, "total_efficiency_1e-9_per_cm_per_sr": 340, "lines": [{"frequency_cm-1": 67, "symmetry": "A", "area_percent_of_strongest": 11, "kinetic_energy_and_motion": "Sr 72%, O 21%"}, {"frequency_cm-1": 82, "symmetry": "A", "area_percent_of_strongest": 39, "kinetic_energy_and_motion": "As 38%, O 33%, Sr 29%"}, {"frequency_cm-1": 92, "symmetry": "A", "area_percent_of_strongest": 19, "kinetic_energy_and_motion": "O 56%, As 24%, Sr 20%; turns As₂O₆ groups"}, {"frequency_cm-1": 120, "symmetry": "A", "area_percent_of_strongest": 20, "kinetic_energy_and_motion": "Sr 43%, O 33%, As 24%"}, {"frequency_cm-1": 127, "symmetry": "A", "area_percent_of_strongest": 13, "kinetic_energy_and_motion": "Sr 36%, As 33%, O 31%"}, {"frequency_cm-1": 140, "symmetry": "A", "area_percent_of_strongest": 14, "kinetic_energy_and_motion": "Sr 49%, O 30%, As 21%"}, {"frequency_cm-1": 143, "symmetry": "A", "area_percent_of_strongest": 16, "kinetic_energy_and_motion": "O 62%, Sr 24%"}, {"frequency_cm-1": 153, "symmetry": "A", "area_percent_of_strongest": 14, "kinetic_energy_and_motion": "Sr 56%, O 23%, As 21%"}, {"frequency_cm-1": 165, "symmetry": "A", "area_percent_of_strongest": 7, "kinetic_energy_and_motion": "Sr 46%, O 32%, As 22%"}, {"frequency_cm-1": 203, "symmetry": "A", "area_percent_of_strongest": 22, "kinetic_energy_and_motion": "Sr 40%, O 38%, As 23%"}, {"frequency_cm-1": 222, "symmetry": "A", "area_percent_of_strongest": 10, "kinetic_energy_and_motion": "O 63%, As 19%, Sr 18%; bends As₂O₆ groups"}, {"frequency_cm-1": 224, "symmetry": "A", "area_percent_of_strongest": 19, "kinetic_energy_and_motion": "O 42%, As 32%, Sr 26%"}, {"frequency_cm-1": 254, "symmetry": "A", "area_percent_of_strongest": 34, "kinetic_energy_and_motion": "O 80%; bends As₂O₆ groups"}, {"frequency_cm-1": 282, "symmetry": "A", "area_percent_of_strongest": 39, "kinetic_energy_and_motion": "O 81%, As 16%; bends As₂O₆ groups"}, {"frequency_cm-1": 322, "symmetry": "A", "area_percent_of_strongest": 9, "kinetic_energy_and_motion": "O 92%; bends As₂O₆ groups"}, {"frequency_cm-1": 332, "symmetry": "A", "area_percent_of_strongest": 15, "kinetic_energy_and_motion": "O 93%; bends As₂O₆ groups"}, {"frequency_cm-1": 357, "symmetry": "A", "area_percent_of_strongest": 22, "kinetic_energy_and_motion": "O 75%, As 24%; bends As₂O₆ groups"}, {"frequency_cm-1": 405, "symmetry": "A", "area_percent_of_strongest": 19, "kinetic_energy_and_motion": "O 82%, As 17%; bends As₂O₆ groups"}, {"frequency_cm-1": 410, "symmetry": "A", "area_percent_of_strongest": 24, "kinetic_energy_and_motion": "O 84%, As 16%; bends As₂O₆ groups"}, {"frequency_cm-1": 432, "symmetry": "A", "area_percent_of_strongest": 13, "kinetic_energy_and_motion": "O 87%; bends As₂O₆ groups"}, {"frequency_cm-1": 462, "symmetry": "A", "area_percent_of_strongest": 6, "kinetic_energy_and_motion": "O 83%, As 17%; stretches As–O"}, {"frequency_cm-1": 694, "symmetry": "A", "area_percent_of_strongest": 82, "kinetic_energy_and_motion": "O 82%, As 18%; stretches As–O"}, {"frequency_cm-1": 715, "symmetry": "A", "area_percent_of_strongest": 42, "kinetic_energy_and_motion": "O 84%, As 16%; stretches As–O antisymmetrically"}, {"frequency_cm-1": 790, "symmetry": "A", "area_percent_of_strongest": 36, "kinetic_energy_and_motion": "O 88%; stretches As–O"}, {"frequency_cm-1": 840, "symmetry": "A", "area_percent_of_strongest": 91, "kinetic_energy_and_motion": "O 88%; stretches As–O"}, {"frequency_cm-1": 853, "symmetry": "A", "area_percent_of_strongest": 62, "kinetic_energy_and_motion": "O 80%, As 20%; stretches As–O antisymmetrically"}, {"frequency_cm-1": 865, "symmetry": "A", "area_percent_of_strongest": 100, "kinetic_energy_and_motion": "O 89%; stretches As–O"}], "optical_modes_by_where_symmetry_allows_them": {"Raman and infrared": "27A"}, "mean_electronic_permittivity": 2.99}, "ground_state": {"method": "r²SCAN", "program": "dft", "energy_above_hull_meV_per_atom": 68, "magnetic_order": "none"}, "notes_on_the_results": {"notes": ["The line at 840 cm⁻¹ is 91% as strong as the strongest, so a small error could make them change places.", "In the vibration at 865 cm⁻¹, with the largest move of an atom taken as 0.1 Å, the first-order changes of length include −0.01 to +0.12 Å for As–O (1.67 to 1.98 Å long, and changing most at 1.67) and −0.06 to 0.00 Å for Sr–O (2.46 to 2.77 Å long, and changing most at 2.49).", "For the three strongest lines, the sites with at least 15% of the kinetic energy are: O5 (79%) in the A line at 865 cm⁻¹; O1 (57%) and O2 (25%) in the A line at 840 cm⁻¹; O6 (48%) and O4 (32%) in the A line at 694 cm⁻¹. An element's sites are numbered in the structure's order.", "Polar modes are given at their transverse frequencies, with only the Raman area that is scattered within about 15 cm⁻¹ of those. Their longitudinal and oblique waves scatter at other frequencies, up to 899 cm⁻¹, and are left out of the lines, the total and the shares.", "The remaining notes are on the crystal's structure and ground state.", "The crystal's relaxation moved far from the starting structure."]}, "run_times": {"this_property": ["r²SCAN DFPT Γ-point phonons, permittivity and Born charges with their ground state (10 atoms, 60 k-points, further k-points of its own for the field's response): 42 s on 16 vCPUs (Intel Xeon).", "r²SCAN DFPT Raman tensors and χ⁽²⁾ with their ground state (10 atoms, 36 k-points, 60-point k-mesh for the density and further k-points of its own for the field's response): 98 s on 16 vCPUs (Intel Xeon).", "Together these used 37 vCPU-minutes."]}}